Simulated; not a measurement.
{"formula": "Fe6Ni5Pd", "space_group": "Cmmm", "property": "magnetocrystalline anisotropy and orbital moments", "method": {"name": "r²SCAN with spin–orbit coupling, in the projected form, by second variation, summed by tetrahedra, without the spins' canting", "program": "dft", "known_error": "On 20 ferromagnetic metals in our tests, given their measured structures and orders, it had the measured easy direction for 16 and the anisotropy constant within a factor of two for 10, but another order can reverse its sign. r²SCAN has no unique form for spins that can tilt. On 60 random magnets with small cells, in the DFT code but with smearing, older PAW data and coarser k-meshes, the spin–orbit part in its multicollinear form, which we trust less, differed from the projected form's by a median of 21%, and had the other sign for 6."}, "notes": ["The anisotropy field is 2K/M, the magnetic hardness is √(K/μ₀M²), and the bound on the energy product is for a coercivity as large as that field.", "The anisotropy is for 0 K, and includes the dipolar energy. We haven't tested the orbital moments against measurements.", "An element's sites are numbered as they come in the structure.", "The remaining notes are on the crystal's structure and ground state.", "r²SCAN puts the magnetic metals Cr, Fe and Co too low in energy beside many of their compounds, so one that has been made can seem unstable, most of all where that element is among its competing phases.", "r²SCAN can give a metal moments that are too large, or that the real one lacks, and can choose the wrong order."], "values": {"anisotropy_constant_MJ_per_m3": 0.23, "anisotropy_energy_meV_per_magnetic_atom": 0.018, "easy_axis": "c", "hard_axis": "a", "direction_is_clear_of_the_k_point_error": true, "anisotropy_field_T": 0.33, "magnetic_hardness_parameter": 0.3, "bound_on_the_energy_product_kJ_per_m3": 382, "spin_magnetisation_T": 1.79, "orbital_moments_μB": {"spins along c": {"Fe1": 0.055, "Fe2": 0.054, "Ni1": 0.043, "Ni2": 0.043, "Ni3": 0.043, "Pd": 0.028}, "spins along b": {"Fe1": 0.05, "Fe2": 0.05, "Ni1": 0.046, "Ni2": 0.045, "Ni3": 0.046, "Pd": 0.028}}}, "structure": {"cell": {"a": 3.584, "b": 10.786, "c": 7.192}, "sites": [["Fe", "4k", 0, 0, 0.2396], ["Fe", "8n", 0, 0.3305, 0.2448], ["Ni", "2b", 0.5, 0, 0], ["Ni", "4i", 0, 0.1668, 0], ["Ni", "4j", 0, 0.1708, 0.5], ["Pd", "2c", 0.5, 0, 0.5]], "relaxed_in": "r²SCAN", "starting_structure": "a calculated one from the Alexandria database"}, "ground_state": {"method": "r²SCAN", "program": "dft", "energy_above_hull_meV_per_atom": 15, "magnetic_order": "ferromagnetic"}, "notes_on_the_results": {"notes": ["Spin–orbit coupling is added to the collinear state by second variation. In r²SCAN the spin moments within atomic spheres are Fe1 3.05, Fe2 3.00, Ni1 0.82, Ni2 0.81, Ni3 0.80, Pd 0.33 μB. The magnetic atoms are taken to be those of Fe1, Fe2, Ni1, Ni2 and Ni3.", "The easiest direction is c. Spins along b cost 0.0184 meV per magnetic atom more, and along a, the hardest, 0.0241. The barrier between the first two is K = 0.234 MJ/m³, to within about 0.030 from the k-points and how they are summed.", "In meV per magnetic atom, the energy along b less that along c is made of +0.0394 from spin–orbit coupling in second variation with smearing, +0.0003 from removing the smearing and −0.0213 from the dipolar fields between the atoms (without a sample's shape). Half the change in each element's spin–orbit energy is Fe +0.0563, Ni −0.0172, Pd −0.0013. That splits what two elements cause together equally between them, and would add up to the first part if second order were exact.", "Orbital moments are means over a site's atoms, projected on orthogonalised (Löwdin) atomic orbitals, in second variation, and positive where parallel to the atom's spin.", "The dipolar part is summed over the spin density of the run without spin–orbit coupling. It leaves out each atom's field on itself, taking an atom to be all the points that lie nearest to it. With touching spheres as the atoms, it would be −0.0208 meV per magnetic atom, in place of −0.0213.", "In its projected form, r²SCAN sees the spin density only along the direction that is being tested, so a tilt of the spins away from that direction has no exchange field. Symmetry lets the spins cant when they lie along some of these directions. The projected form leaves out the energy of that canting, which can exceed the whole anisotropy, and reverse its sign.", "The finest k-mesh has 2,592 points. The directions' energies are summed on it by tetrahedra, which have no smearing but converge more slowly with the k-mesh. The density, the spin and orbital moments and the elements' shares have a Gaussian smearing of 0.1 eV. The PAW data and the cutoff, of 561 eV, are the defaults of the DFT code."]}, "run_times": {"this_property": ["r²SCAN single point (12 atoms, 324 k-points, spin-polarised): 46 s on 8 vCPUs (Intel Xeon).", "NumPy and SciPy, dipolar sum over the spin density: 9 s on 8 vCPUs (Intel Xeon).", "r²SCAN single point with force-theorem magnetic anisotropy, continued from the converged state (12 atoms, 324 k-points, 2,592-point k-mesh for the non-self-consistent bands, spin-polarised): 23 min on 8 vCPUs (Intel Xeon).", "Together these used 3.1 vCPU-hours."]}}